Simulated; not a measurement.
{"formula": "HgC12N6H8Br2", "space_group": "P-1", "property": "refractive index and optical absorption", "method": {"name": "r²SCAN+rVV10 by independent particles, moved to HSE06's gap, without excitons, local fields, phonons or spin–orbit coupling", "program": "dft", "known_error": "In our tests on 54 crystals with direct gaps over 1.2 eV, it missed the refractive index measured below the gap by 3% on average, while Abbe numbers were about a quarter too high, and absorption near the edge was often only half the measured."}, "notes": ["Local fields would lower the index and the absorption most for light polarised perpendicular to its chains. If p, d or f levels of Hg form a band edge, spin–orbit coupling mixes them, which can brighten a weak or forbidden transition, though not one that parity forbids, and can shrink the spread between polarisations.", "The onsets share the error of HSE06's gap. In our tests on 150 semiconductors to which it gave 1 to 4 eV, HSE06 missed the measured gap by 0.3 eV on average, and was up to about 1 eV too narrow in ionic ones.", "Coordinates of k are in the reciprocal axes of the conventional cell.", "The remaining notes are on the crystal's structure and ground state.", "The gap in r²SCAN+rVV10 is typically 20 to 30% too narrow, by our tests."], "values": {"refractive_index_at_long_wavelengths": 1.92, "electronic_permittivity": 3.69, "refractive_index_at_589_nm": 2.01, "refractive_index_at_589_nm_by_polarisation": {"at 26° from c": 1.8, "nearly perpendicular to the ac plane": 1.97, "at 23° from a": 2.25}, "birefringence_at_long_wavelengths": 0.392, "birefringence_at_589_nm": 0.45, "abbe_number": null, "onset_of_direct_absorption_at_1_per_μm_eV": 2.58, "onset_above_band_gap_eV": 0.04, "onset_of_direct_absorption_at_10_per_μm_eV": 3.82, "direct_absorption_at_589_nm_per_μm": 0, "efficiency_of_an_ideal_solar_cell_0.5_μm_thick_by_direct_absorption_percent": 9.8}, "structure": {"cell": {"a": 7.424, "b": 7.664, "c": 7.414, "alpha": 114.87, "beta": 92.88, "gamma": 109.2}, "sites": [["Hg", "1a", 0, 0, 0], ["C", "2i", 0.1505, 0.5072, 0.4194], ["C", "2i", 0.3263, 0.5156, 0.3344], ["C", "2i", 0.3436, 0.486, 0.8101], ["C", "2i", 0.3441, 0.2986, 0.6652], ["C", "2i", 0.4886, 0.703, 0.4099], ["C", "2i", 0.4871, 0.3349, 0.1221], ["N", "2i", 0.0037, 0.3211, 0.3566], ["N", "2i", 0.1489, 0.6869, 0.5625], ["N", "2i", 0.3252, 0.3353, 0.1908], ["H", "2i", 0.216, 0.4944, 0.8724], ["H", "2i", 0.2153, 0.1555, 0.6087], ["H", "2i", 0.4844, 0.8446, 0.5277], ["H", "2i", 0.482, 0.1858, 0.0073], ["Br", "2i", 0.1383, 0.8291, 0.1652]], "relaxed_in": "r²SCAN+rVV10", "starting_structure": "a measured one from the Crystallography Open Database"}, "ground_state": {"method": "r²SCAN+rVV10", "program": "dft", "energy_above_hull_meV_per_atom": 337, "magnetic_order": "none"}, "notes_on_the_results": {"notes": ["Every transition is moved up by 1.19 eV, which makes the least direct gap 2.55 eV, as in HSE06. That is also its band gap, to within 0.02 eV.", "The transition across r²SCAN+rVV10's least direct gap, at the zone-boundary point k = (0.5, 0, 0), is weak: its Kane energy 2|p|²/m is 0.11 eV, as a mean over polarisations. No transition at that point up to 3.0 eV higher has a mean Kane energy of 1 eV.", "Some polarisation reaches 1 per μm at 2.55 eV, and at 3.46 eV all of them do, a spread of 0.91 eV. The first polarisation lies at 27° from c and the last at 17° from b, 54° apart. In between, the strongest absorption falls back to 1.2 per μm, at 3.27 eV.", "Up to 10 eV, the mean ε₂, smoothed, has peaks of 3.9 at 4.2 eV and 5.4 at 6.8 eV.", "The mean index rises by 0.1371 from 656 to 486 nm, for an Abbe number of 7.4, which doesn't count, since the crystal absorbs at or near those wavelengths.", "Sunlight (AM1.5G) offers 5.7 mA/cm² above the band gap of 2.54 eV, of which a film 500 nm thick on a mirror, with no reflection at its front, absorbs 4.8. With only the radiative loss of a perfect absorber with that gap, a film's efficiency would be 9.8%.", "The remaining notes are on the crystal's structure and ground state.", "Its volume ends 6% smaller and its cell's c ends 6% shorter than in the measured structure from which it began. The calculation leaves out thermal and zero-point expansion."]}, "run_times": {"this_property": ["HSE06 single point with band energies (29 atoms, 48 k-points, bands at 5 k-points): 36 s on 32 vCPUs (AMD EPYC).", "r²SCAN+rVV10 single point with independent-particle optics, 2 runs (29 atoms, 48 k-points): 20 s (1 k-point for the optics, 37 empty bands) and 4.5 min (80 empty bands) on 16 vCPUs (AMD EPYC).", "Together these used 96 vCPU-minutes."]}}